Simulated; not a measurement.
{"formula": "BaF2", "space_group": "Pnma", "property": "point defect", "of": {"defect": "interstitial H"}, "method": {"name": "HSE06 supercell at one k-point, with the atoms held where r²SCAN left them after a search in PBEsol, and corrected for its size", "program": "VASP 6.6.1, with our DFT code for the band gap and the permittivities, and pydefect 0.10.1 for the correction", "known_error": "Hydrogen's levels were 0.09 eV from measured ones on average in eight semiconductors, though in wide gaps it came out deep where a shallow state is also seen."}, "notes": ["Charges from +1 to −1 were calculated, in a supercell of 48 atoms whose images lie 10.4 Å apart. There, at one mean-value k-point, away from Γ, VASP relaxed 13 defect structures with PBEsol, and then, with r²SCAN, the best at each charge that the defect held. A relaxation stops, often at its first step in the second functional, once it is predicted to gain under 4 meV more in the first or 8 meV in the second, and that gain is counted. One that runs out of steps may have up to 50 meV left. The size correction (after Kumagai and Oba) uses a static permittivity of 10.1 to 11.3 by axis.", "Only its likeliest places were calculated, so a lower one may have been missed. Only the nearest neighbours are listed, so longer bonds may be left out.", "The remaining notes are on the crystal's structure and ground state.", "A real form can lie above another if it is made at high pressure or temperature. DFT can also misrank two forms, as r²SCAN puts rutile above anatase, and hcp Co above bcc.", "The gap of a halide in r²SCAN is typically 25 to 35% too narrow, by our tests."], "caution": "Some of these results are doubtful; see the notes after them.", "structure": {"cell": {"a": 6.692, "b": 4.042, "c": 7.929}, "sites": [["Ba", "4c", 0.2492, 0.25, 0.1161], ["F", "4c", 0.3578, 0.25, 0.4308], ["F", "4c", 0.4699, 0.25, 0.8305]], "relaxed_in": "r²SCAN", "starting_structure": "a calculated one from the Materials Project"}, "values": {"host_band_gap_eV": 9.12, "stable_charges": [1, -1], "transition_levels": [{"charges": "+1/-1", "above_valence_band_eV": 5.97, "below_conduction_band_eV": 3.15}]}, "ground_state": {"method": "r²SCAN", "program": "our DFT code", "energy_above_hull_meV_per_atom": 20, "magnetic_order": "none"}, "notes_on_the_results": {"notes": ["VASP then ran HSE06 on three of the defect's structures and on the perfect cell, with the atoms held. Those are the states that were stable in r²SCAN or might become so, and the hybrid hasn't tested any other charge. The valence-band top is the perfect cell's highest level, moved by r²SCAN's step from its k-point to the true top, and the gap of 9.1 eV is HSE06's by our DFT code.", "As the Fermi level rises through the gap, the defect's charge goes from +1 to −1. (+1/−1) lies 5.97 eV above the valence-band top and 3.15 eV below the conduction-band bottom. It takes more than one electron at once (negative U), and there the charge 0 lies 0.91 eV higher.", "Counting from the valence-band top, the study from r²SCAN's energies, in the same gap, has (+1/−1) at 5.87 eV.", "At a charge of +1, it has 2 F at 1.08 to 1.23 Å. At a charge of −1, it has 4 F at 2.32 to 2.56 Å and 4 Ba at 2.36 to 2.62 Å.", "HSE06 often makes so wide a gap too narrow, by a few tenths of an eV or, in the widest, by over 2 eV, so levels may lie further from one edge or both than is given, and one just inside the true gap may be missed.", "The remaining notes are on the crystal's structure and ground state.", "The crystal lies 20 meV per atom above another structure of this formula, a measured one (COD 9009004) in space group Fm-3m."]}, "run_times": {"this_property": ["Our DFT code, r²SCAN single point (12 atoms, 54 k-points): 9 s on 4 vCPUs (AMD EPYC).", "Our DFT code, HSE06 single point (12 atoms, 45 k-points): 27 s on 16 vCPUs (AMD EPYC).", "Our DFT code, r²SCAN single point with band energies (12 atoms, 108 k-points, bands at 4 k-points): 12 s on 4 vCPUs (AMD EPYC).", "Our DFT code, r²SCAN DFPT Γ-point phonons, permittivity and Born charges with their ground state (12 atoms, 54 k-points, further k-points of its own for the field's response): 25 s on 16 vCPUs (AMD EPYC).", "pydefect, finite-size charge corrections, 15 runs: 2 to 4 s each on 4 vCPUs (AMD EPYC), summing to 42 s.", "Its runs, timed or not, include those on the perfect crystal, and the semilocal search for the defect's structures."]}}